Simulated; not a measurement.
{"formula": "TlEr2Cu3S5", "space_group": "Cmcm", "property": "orbital make-up of the electronic states", "method": {"name": "r²SCAN, with Löwdin's projections of the states", "program": "our DFT code", "known_error": "In our tests on 61 crystals, our DFT code and VASP agreed within 0.05 eV on a centre and 1 point on a share nine times in ten, but another choice of orbitals often changes a share by 10 to 60% of itself, and typically moves a centre by 0.1 eV, or by 0.3 for an early metal's d and 0.7 for a metal's p."}, "notes": ["Our DFT code projects the states on free atoms' orbitals, made orthogonal by Löwdin's method, and our own script averages over energy, so counts and shares are approximate.", "A shell's centre is the mean energy of the middle 80% of its filled states, over all its element's atoms, and its marks are the means around their 10% and 90% points. Its count includes its share of the bonds, so a formally empty shell has one too.", "Energies are from the valence-band top, and states are counted down to −12 eV, or −17 for Tl 6s, Tl 6p, Er 5d and S 3p. A shell may have gaps between its marks, so its centre is a mean and needn't be a level. Weight in a distant band can pull a mark far out, and the centre too.", "The shares of the highest filled and the lowest empty state are means over any states that are degenerate with them. Those within 0.3 eV can differ, since a flatter band nearby can outweigh that state.", "The rest of the states lies in shells that aren't named, such as most elements' outer s, or in no orbital, as between the atoms. Most metals' empty p shells aren't projected on, so their neighbours' counts and shares take in part of that weight.", "The d shell of Er is wide enough to take in part of the neighbours' states, so its weight in the filled states can be too high.", "These states are calculated without spin–orbit coupling, which would split Tl 6p.", "The remaining notes are on the crystal's structure and ground state.", "Er is calculated as trivalent, with its 4f electrons held in the core, so their moment and levels are left out. Its PAW file is pslibrary's, regenerated with an added f projector that was set by agreement with VASP.", "r²SCAN puts Cu's and Ag's filled d levels too high, so such a compound's gap is typically 0.6 to 1.1 eV too narrow, and can close.", "The ground state's values with spin–orbit coupling are our DFT code's without it, plus the changes that VASP finds in r²SCAN, since our DFT code can't add it with our PAW files that hold 4f electrons in the core."], "structure": {"cell": {"a": 3.896, "b": 13.742, "c": 16.3}, "sites": [["Tl", "4c", 0, 0.0697, 0.25], ["Er", "8f", 0, 0.1922, 0.5935], ["Cu", "4c", 0, 0.3527, 0.25], ["Cu", "8f", 0, 0.4172, 0.5376], ["S", "4c", 0, 0.7606, 0.25], ["S", "8f", 0, 0.1673, 0.0699], ["S", "8f", 0, 0.4386, 0.1143]], "relaxed_in": "r²SCAN", "starting_structure": "a calculated one from the Materials Project"}, "values": {"filled_shells": {"Tl 6s": {"electrons_per_atom": 1.9, "centre_eV": -4.83, "lower_mark_eV": -6.5, "upper_mark_eV": -2.2}, "Tl 6p": {"electrons_per_atom": 0.9, "centre_eV": null, "lower_mark_eV": null, "upper_mark_eV": -1.3}, "Er 5d": {"electrons_per_atom": 2.0, "centre_eV": null, "lower_mark_eV": null, "upper_mark_eV": -1.3}, "Cu 3d": {"electrons_per_atom": 9.7, "centre_eV": -2.03, "lower_mark_eV": -3.8, "upper_mark_eV": -0.9}, "S 3p": {"electrons_per_atom": 4.8, "centre_eV": -3.53, "lower_mark_eV": -5.5, "upper_mark_eV": -1.0}}, "shares_within_0.3_eV_of_the_valence_band_top_percent": {"S 3p": 48, "Cu 3d": 44, "Er 5d": 2, "Tl 6s": 2, "Tl 6p": 1, "the rest": 3}, "shares_within_0.3_eV_of_the_conduction_band_bottom_percent": {"Tl 6p": 37, "Er 5d": 27, "S 3p": 9, "Cu 3d": 4, "the rest": 22}, "shares_of_the_highest_filled_state_percent": {"S 3p": 48, "Cu 3d": 41, "Tl 6s": 5, "Er 5d": 2, "Tl 6p": 1, "the rest": 3}, "shares_of_the_lowest_empty_state_percent": {"Er 5d": 46, "S 3p": 11, "Tl 6p": 9, "Cu 3d": 7, "the rest": 28}}, "ground_state": {"method": "r²SCAN", "program": "our DFT code", "energy_above_hull_meV_per_atom": 0, "magnetic_order_without_4f_moments": "none"}, "notes_on_the_results": {"notes": ["Part of Tl 6p lies far down, among the s bands, which pull its lower mark down to −13.4 eV, and can pull its centre too, which comes out at −5.38 eV, so neither is given as a value.", "Part of Er 5d lies far down, among the s bands, which pull its lower mark down to −12.9 eV, and can pull its centre too, which comes out at −4.51 eV, so neither is given as a value."]}, "run_times": {"this_property": ["Our DFT code, r²SCAN single point with density of states (22 atoms, 147 k-points, 900-point k-mesh for the density of states): 1.7 min on 16 vCPUs (AMD EPYC)."]}}